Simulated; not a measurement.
{"formula": "Y4IrAg", "space_group": "F-43m", "property": "optical response and colour of a metal", "method": {"name": "r²SCAN", "program": "dft", "known_error": "In our tests on 21 metals, its reflectance near 633 nm missed the measured one by 4 percentage points in the median, but by 19 to 28 in copper, TiN and AuAl₂, and in an earlier test by 38 in VN."}, "notes": ["The spectrum is that of independent particles, without local fields or spin–orbit coupling. The free electrons' damping isn't calculated, but taken as 0.1 eV. The transitions between bands are smeared by 0.1 eV, and their lifetimes, which would smooth peaks and dips, are left out.", "A reflectance is a flat surface's at normal incidence, and the colour is that of its mirror reflection in daylight. They and ε are means over polarisations. The film is free-standing and has that mean ε, and the sunlight is AM1.5G. The sphere is far smaller than the wavelength, and a value for a range is a mean over photon energy. The dip is the lowest clear local minimum from 390 to 750 nm, and its place is only rough.", "The lowest plasmon is taken as the first energy at which ε₁ rises through zero with an ε₂ under 2, or under 5 if that zero is sharp. The strongest peak of energy loss can lie far higher. Over 8 eV ε₁ often grazes zero, so the plasmon can be many eV wide, and another zero could have counted. Its energy hasn't been tested against measurement."], "values": {"unscreened_plasma_energy_of_free_electrons_eV": 1.31, "lowest_plasmon_eV": 11.93, "interband_onset_eV": null, "reflectance_percent": {"450 nm": 60, "550 nm": 55, "633 nm": 51, "650 nm": 51}, "permittivity_at_633_nm": {"ε1": 2.5, "ε2": 20}, "dip_in_reflectance": {"wavelength_nm": 650, "reflectance_percent": 51}, "interband_ε2": {"0.5 eV": 59, "0.75 eV": 34, "1 eV": 34, "1.25 eV": 29, "1.5 eV": 25, "2 eV": 20, "3 eV": 11, "5 eV": 5.6}, "colour_CIELAB": {"L*": 79, "a*": 0, "b*": -4, "C*": 4}, "sunlight_absorbed_by_an_opaque_piece_percent": 43, "daylight_through_a_10_nm_film_percent": 22, "absorption_of_a_small_sphere_in_water_um2_per_um3": {"400 to 700 nm": 16, "700 to 1350 nm": 5.4}, "mean_interband_ε2_from_800_to_2500_nm": 34}, "structure": {"cell": {"a": 13.518}, "sites": [["Y", "16e", 0.1013, 0.1013, 0.1013], ["Y", "24f", 0.3126, 0, 0], ["Y", "24g", 0.5607, 0.25, 0.25], ["Ir", "16e", 0.892, 0.892, 0.892], ["Ag", "16e", 0.3306, 0.3306, 0.3306]], "relaxed_in": "r²SCAN", "starting_structure": "a calculated one from the Alexandria database"}, "ground_state": {"method": "r²SCAN", "program": "dft", "energy_above_hull_meV_per_atom": 12, "magnetic_order": "none"}, "notes_on_the_results": {"notes": ["The mean ε₁ first rises through zero at 0.73 eV, but with an ε₂ of 36 that is too damped to count as a plasmon. The lowest zero that is sharp, or has little loss, is the plasmon at 11.93 eV.", "Up to 8 eV, the mean ε₂ of the transitions between bands has local peaks of 8.3 at 4.2 eV and 5.2 at 6.5 eV. It is already over 1 at 0.3 eV, the lowest energy that is looked at, so no onset is given. A clear window, in which it stays under 1 just above the plasmon, is looked for only where the plasmon lies under 5 eV.", "Between 0.5 and 5 eV, a small sphere of it in water absorbs with its most prominent peak at 3.60 eV, where its cross-section for each volume is 56 μm² per μm³ and ε is −2.1 + 6.5i. By 5 eV that cross-section has risen further, to 87. The sphere's plasmon needs ε₁ near −3.5 and a small ε₂."]}, "run_times": {"this_property": ["r²SCAN single point with independent-particle optics (24 atoms, 5×5×5 k-mesh, 431 bands, k·p interpolation between the k-points): 11 min on 4 vCPUs (Intel Xeon)."]}}